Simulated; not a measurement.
{"formula": "Ba5V5O14", "space_group": "C2/m", "property": "refractive index and optical absorption", "method": {"name": "r²SCAN+U by independent particles, moved to HSE06's gap, without excitons, local fields, phonons or spin–orbit coupling", "program": "dft", "known_error": "We have no test on magnets, and in our tests on 54 other crystals with direct gaps over 1.2 eV, it missed the refractive index measured below the gap by 3% on average."}, "notes": ["HSE06 can hold up moments and open a false gap in a compound that is really a metal, as many with one d electron or a mixed valence are.", "The onsets share the error of HSE06's gap. In our tests on seven magnetic oxides of Ti or V, HSE06's gap was 0.9 to 2.2 eV wider than the measured one.", "Coordinates of k are in the reciprocal axes of the conventional cell.", "The remaining notes are on the crystal's structure and ground state.", "In our tests on oxides, the gap in r²SCAN with a U missed measured ones by 0.5 eV on average, and was about as often too wide as too narrow.", "r²SCAN+U can choose the wrong magnetic order, or give one to a crystal that really has none.", "With a U, an order of the d orbitals can distort a crystal far more than it really does."], "caution": "Some of these results are doubtful; see the notes after them.", "values": {"refractive_index_at_long_wavelengths": 2.72, "electronic_permittivity": 7.41, "refractive_index_at_589_nm": 0.97, "refractive_index_at_589_nm_by_polarisation": {"at 10° from c": 0.49, "nearly perpendicular to the bc plane": 1.27, "along b": 1.15}, "birefringence_at_long_wavelengths": 0.16, "birefringence_at_589_nm": 0.779, "abbe_number": null, "onset_of_direct_absorption_at_1_per_μm_eV": 1.04, "onset_above_band_gap_eV": 0.05, "onset_of_direct_absorption_at_10_per_μm_eV": 1.25, "direct_absorption_at_589_nm_per_μm": 22, "efficiency_of_an_ideal_solar_cell_0.5_μm_thick_by_direct_absorption_percent": 29.5}, "structure": {"cell": {"a": 10.06, "b": 5.773, "c": 12.056, "beta": 90.17}, "sites": [["Ba", "2a", 0, 0, 0], ["Ba", "4i", 0.3331, 0, 0.5701], ["Ba", "4i", 0.3337, 0, 0.2395], ["V", "2c", 0, 0, 0.5], ["V", "4i", 0.0019, 0, 0.2873], ["V", "4i", 0.3324, 0, 0.8689], ["O", "4i", 0.1545, 0, 0.3963], ["O", "4i", 0.1696, 0, 0.816], ["O", "4i", 0.3332, 0, 0.009], ["O", "8j", 0.0761, 0.2268, 0.6016], ["O", "8j", 0.0861, 0.2554, 0.1839]], "relaxed_in": "r²SCAN+U (U = 1 eV on V)", "starting_structure": "a calculated one from the Materials Project"}, "ground_state": {"method": "r²SCAN+U", "program": "dft", "energy_above_hull_meV_per_atom": 3, "magnetic_order": "ferromagnetic", "kind_of_order_is_decided_in_this_method": false}, "notes_on_the_results": {"notes": ["Every transition is moved up by 0.62 eV, which makes the least direct gap 1.04 eV, as in HSE06. The band gap in HSE06 is 0.99 eV, and without phonons nothing is absorbed between the two. The spectrum's run in the DFT code moved the transitions up by 0.71 eV, and our own script moved them from there to HSE06's direct gap, keeping their dipoles and finding the change in ε₁ by the Kramers–Kronig relation.", "The transition across r²SCAN+U's least direct gap, at the zone-boundary point k = (1, 0, 0), is weak: its Kane energy 2|p|²/m is 0.11 eV, as a mean over polarisations. That is summed over the 2 transitions within about 0.03 eV of the lowest. No transition at that point up to 3.0 eV higher has a mean Kane energy of 1 eV.", "Some polarisation reaches 1 per μm at 1.04 eV, and at 1.21 eV all of them do, a spread of 0.17 eV.", "Up to 8 eV, the mean ε₂, smoothed, has 5 peaks, of which the lowest in energy and the most prominent are 10 at 1.4 eV, 7.6 at 1.9 eV, 3.3 at 5.9 eV and 4.5 at 6.7 eV.", "Light of 589 nm lies above the direct gap, so the index there is the real part of a complex one, which we haven't tested and which can change fast with the wavelength. The mean index doesn't rise from 656 nm to 486, where it is 2.69 and 1.81, so it has no Abbe number.", "The mean indices, the absorption, its onsets and the efficiency are from n and k averaged over the three principal polarisations, whose permittivities are the eigenvalues of the complex tensor. The electronic permittivity is the mean of those eigenvalues in the static limit, and so needn't be the mean index squared. At 589 nm the three polarisations have indices of 0.49, 1.15 and 1.27, and coefficients 4πk/λ of 43, 8.2 and 14 per μm. The onsets that are given for single polarisations are for linear ones, which needn't be these. Where the polarisations differ much, a real film or powder can be far from their mean, depending on its grains' size and orientation. For the first polarisation, ε₁ is negative, and a flat face would reflect 69% of the light, so the coefficient says how fast light dies away inside the crystal, and not how much of a beam is absorbed. Strong transitions at lower photon energies push at least one polarisation's ε₁ near or below zero there. Local fields and those transitions' lifetimes would move and weaken that resonance, so the values at this wavelength are only rough.", "Sunlight (AM1.5G) offers 48.7 mA/cm² above the band gap of 0.99 eV, of which a film 500 nm thick on a mirror, with no reflection at its front, absorbs 45.7. With only the radiative loss of a perfect absorber with that gap, a film's efficiency would be 29.5%. That is as uncertain as the absorption near the edge.", "The shift exceeds the gap that it corrects, so the strength of the absorption near the edge is uncertain. Where that absorption is strong, the index is uncertain too, even at long wavelengths. In a magnet one shift for all transitions is crude, and those within an ion's own shell, which colour many such crystals, are missing.", "The remaining notes are on the crystal's structure and ground state.", "The crystal's structure is within 0.1 Å of space group P-3m1.", "The crystal's relaxation began in space group P-3m1 with 24 atoms in the primitive cell, and didn't keep that symmetry.", "The lowest calculated mixture of competing phases rests on the fitted energy of V, with which that metal's compounds are usually off by 0.1 eV for each of its atoms, and seldom by over 0.3. Alloys and other metal-rich compounds of V are left out in r²SCAN+U, and one of them might lower the mixture.", "The magnetic order is undecided, since the lowest states are too close to rank with confidence."]}, "run_times": {"this_property": ["HSE06 single point with band energies, 2 runs (24 atoms, 24 k-points, bands at 3 k-points, spin-polarised): 12 to 29 min each on 16 vCPUs (Intel Xeon).", "PBEsol+U single point (24 atoms, 9 k-points, spin-polarised): 25 s on 4 vCPUs (Intel Xeon).", "PBEsol+U single point (24 atoms, 9 k-points, spin-polarised): 10 s on 16 vCPUs (Intel Xeon).", "PBEsol+U search for the lowest filling of the orbitals (24 atoms, 9 k-points, spin-polarised, light settings): 5.9 min on 4 vCPUs (Intel Xeon).", "r²SCAN+U single point with independent-particle optics, 2 runs (24 atoms, 120 k-points, spin-polarised): 87 s (1 k-point for the optics, 78 empty bands) and 23 min (124 empty bands) on 16 vCPUs.", "Together these used 18 vCPU-hours.", "Of these, the runs added for a hybrid functional used 11 vCPU-hours.", "Of these, the runs added for an absorption spectrum used 6.4 vCPU-hours."]}}